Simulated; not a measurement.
{"material": "amorphous B₃₉N₂₇H₂₃Si₁₁ at 2.801 g/cm³", "nominal_atomic_percent": {"B": 39.0, "H": 23.0, "N": 27.0, "Si": 11.0}, "how_its_cells_were_made": "Learned potentials (NEPs) cooled 6 melts of about 120 atoms (starting temperature 3600 to 4000 K) at 8.3 to 130 K/ps, at the stated density. Of several coolings of each, the amorphous one of lowest energy was annealed by the learned potential PET-MAD. The amorphous ones were 6 from NEP89. VASP, in r²SCAN+rVV10 without spin, then relaxed each glass's atoms at 0 K. Springs hindered gas molecules from forming while it was hot, and where there is Si they also hinder any O from bonding to C or H. The density is an input. So fast a quench leaves far more dangling bonds than a real film has, and the composition may really crystallise or unmix.", "cell": "Number 5 of 6. One cell's values scatter about the glass's.", "atoms_in_the_cell": {"B": 47, "H": 28, "N": 33, "Si": 13}, "structure": {"method": "A learned potential's quench, last relaxed in r²SCAN+rVV10 by our DFT code.", "cubic_cell_side_angstrom": 9.316, "positions_angstrom": {"B": [[2.35, 2.97, 3.59], [5.19, 3.37, 0.69], [3.06, 8.78, 1.84], [2.97, 4.49, 3.97], [0.85, 4.01, 8.2], [5.46, 6.16, 4.06], [6.5, 5.95, 2.42], [8.67, 5.05, 7.64], [4.29, 5.93, 0.1], [2.64, 5.38, 0.16], [0.12, 3.3, 2.36], [4.11, 4.6, 2.7], [1.38, 6.17, 1.14], [0.14, 4.31, 4.06], [4.5, 7.87, 2.61], [3.99, 4.54, 1.07], [4.94, 1.11, 7.74], [8.16, 2.16, 0.44], [1.94, 2.01, 8.08], [6.79, 3.24, 8.19], [2.97, 7.93, 3.26], [9.02, 5.76, 3.34], [7.04, 6.52, 4.27], [1.85, 1.76, 1.22], [8.75, 6.95, 8.93], [0.08, 0.01, 8.07], [0.19, 1.72, 4.31], [8.97, 4.52, 0.17], [8.31, 3.14, 6.21], [4.77, 5.6, 6.76], [4.94, 5.87, 1.77], [5.88, 6.45, 5.85], [8.17, 5.33, 4.82], [2.71, 7.08, 9.19], [5.21, 2.61, 4.92], [4.08, 1.99, 9.25], [4.13, 3.32, 3.79], [1.46, 6.24, 7.35], [4.17, 7.37, 4.28], [5.78, 2.35, 6.84], [5.03, 2.96, 8.25], [0.57, 4.86, 5.57], [7.83, 1.08, 6.43], [6.53, 5.88, 8.5], [0.89, 7.24, 5.19], [8.19, 5.96, 1.96], [1.58, 7.27, 2.45]], "H": [[6.98, 1.13, 3.53], [7.03, 0.73, 5.61], [7.09, 6.79, 1.69], [5.31, 5.01, 4.29], [8.14, 0.93, 2.11], [4.83, 1.53, 5.19], [4.54, 0.77, 3.6], [0.81, 1.25, 0.95], [8.87, 1.92, 8.84], [8.24, 8.05, 1.9], [2.68, 9.2, 9.24], [1.97, 3.14, 6.22], [9.16, 7.41, 5.74], [0.89, 2.76, 8.41], [5.27, 3.33, 5.99], [4.18, 8.59, 0.03], [0.44, 1.65, 6.4], [8.76, 8.88, 0.57], [7.06, 2.49, 9.19], [0.93, 8.25, 0.36], [3.26, 2.04, 6.39], [6.64, 4.41, 5.83], [1.0, 8.26, 1.96], [8.73, 5.85, 5.76], [7.73, 8.2, 5.18], [4.2, 6.91, 1.8], [2.08, 1.88, 5.36], [0.71, 9.12, 5.77]], "N": [[8.49, 3.49, 1.18], [2.68, 2.03, 0.0], [1.57, 3.02, 2.15], [9.31, 6.31, 7.73], [3.2, 8.45, 0.4], [1.34, 0.69, 7.72], [2.3, 7.35, 7.81], [4.91, 1.84, 1.19], [5.09, 5.93, 8.24], [0.04, 8.37, 9.22], [2.62, 0.82, 2.16], [8.85, 2.91, 3.63], [7.26, 7.07, 8.82], [7.46, 4.09, 5.28], [0.07, 4.06, 6.81], [7.65, 1.03, 1.23], [1.55, 6.01, 5.86], [7.27, 2.43, 7.03], [1.77, 1.87, 4.42], [6.08, 7.78, 6.43], [2.65, 2.73, 6.85], [5.74, 0.12, 8.67], [5.69, 8.68, 2.24], [1.56, 8.64, 5.48], [7.39, 4.65, 8.33], [0.6, 6.97, 3.7], [0.2, 0.42, 3.53], [8.19, 9.31, 7.37], [9.11, 5.92, 0.77], [2.14, 4.83, 8.14], [3.95, 0.28, 6.79], [9.0, 1.81, 5.74], [7.46, 8.0, 4.21]], "Si": [[3.33, 5.88, 5.28], [2.43, 8.84, 7.0], [8.86, 8.25, 3.19], [6.79, 8.37, 7.83], [2.17, 4.71, 2.18], [3.68, 4.1, 7.43], [4.87, 8.69, 5.6], [4.02, 1.79, 2.69], [6.91, 3.04, 3.94], [6.06, 0.49, 0.99], [1.93, 0.18, 3.8], [6.18, 9.22, 3.84], [6.76, 4.0, 1.84]]}}, "density": {"method": "It's an input.", "g_per_cm3": 2.8}, "pressure": {"method": "The static pressure at that density, in r²SCAN+rVV10 by our DFT code.", "known_error": "It was within 1.5 GPa of VASP's in 19 films. It depends on the quench, and isn't a prediction of a deposited film's stress.", "caution": "Some of these results are doubtful; see the notes after them.", "gpa": 15.4, "notes_on_the_results": {"caution": ["At this density the quenched network is strongly compressed, so the values below aren't those of a film that is free of stress."]}}, "thermal_conductivity": {"method": "Calculated by the harmonic theory of Allen and Feldman, in r²SCAN+rVV10 without spin, by our plane-wave PAW DFT code. That relaxed the cell's atoms again at its volume, to 0.003 eV/Å, and found its force constants by perturbation theory, at 500 eV and the k-point (¼, ¼, ¼). They were interpolated to 4×4×4 wavevectors, with the long-ranged forces of the Born charges. A mode's diffusivity sums its couplings to the others by the heat flux, and we gave that sum's delta function a Gaussian's standard deviation of 2.1 meV, which is four spacings of the lower half of the modes. The modes have Bose–Einstein statistics, and the structure is frozen at every temperature. Anharmonicity, the long free paths of sound waves, any electrons' heat and a film's interfaces are left out.", "known_error": "It failed its check, and can read far too low. For 17 films of silicon nitride, silicon and carbon at room temperature, it gave a median 0.7 of the measured value, and 0.4 to 1.0 for eight in ten. It told them apart no better than one constant does. Hydrogenated silicon came out at a third of the measured value, and a bulk diamond-like carbon at under a tenth. Three carbon films read 0.8 to 1.5 at room temperature, and 0.4 to 0.9 at 100 K.", "cautions": ["Some of these results are doubtful; see the notes after them."], "at_300_k_w_per_m_k": 1.41, "along_x_y_and_z_at_300_k_w_per_m_k": [1.41, 1.4, 1.44], "by_temperature_w_per_m_k": {"100 K": 0.447, "150 K": 0.76, "200 K": 1.03, "250 K": 1.24, "300 K": 1.41, "400 K": 1.65, "500 K": 1.8, "600 K": 1.9}, "notes_on_the_results": {"cautions": ["In this cell, halving or doubling the Gaussian changes the value at 300 K by 11%.", "In this cell, halving or doubling the Gaussian changes the value at 100 K by 31%."]}}, "dielectric_response": {"method": "Perturbation theory in r²SCAN+rVV10 by our DFT code, on a shifted 2×2×2 mesh, with the ions' part from the harmonic modes at Γ. One soft mode can dominate that part in a cell.", "known_error": "These weren't checked against measurements, and defect levels in a quenched cell's gap can inflate them. In 16 cells the electronic constant was a median 7% above that of a method in VASP, and the static one 11%.", "electronic_dielectric_constant": 7.71, "static_dielectric_constant": 12.4, "mean_born_charges_e": {"B": 0.86, "H": -0.03, "N": -2.36, "Si": 2.95}}, "run_times": ["r²SCAN+rVV10 relaxation, perturbation theory with a field and Allen–Feldman sums in our DFT code (121 atoms): 518 s on 16 vCPUs (AMD EPYC)."]}